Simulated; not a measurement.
{"formula": "AgBiCu2F8", "space_group": "I422", "property": "band gap", "method": {"name": "HSE06, without phonons or spin–orbit coupling, but for the values that name the coupling", "program": "dft", "known_error": "In our tests on 44 magnetic insulators of 3d metals, HSE06 missed the measured gap, mostly an edge of absorption, by 0.7 eV on average, and was usually too wide."}, "notes": ["Whether the gap is direct is judged in the zone of the magnetic cell, which is twice as large as the crystal's primitive cell and folds its bands.", "Excitations within a partly filled d shell can absorb light far below this gap.", "That is with the moments along c, and is only an estimate, since a magnet's band edges may be other states in the two methods.", "The remaining notes are on the crystal's structure and ground state.", "r²SCAN can choose the wrong magnetic order, or give one to a crystal that really has none."], "values": {"band_gap_eV": 3.92, "gap_type": "indirect", "least_direct_gap_eV": 3.95, "band_gap_with_spin_orbit_eV": 3.7, "sizes_of_the_largest_moments_within_atomic_spheres_μB": {"Cu": 0.81}}, "structure": {"cell": {"a": 5.546, "c": 10.474}, "sites": [["Ag", "2a", 0, 0, 0], ["Bi", "2b", 0, 0, 0.5], ["Cu", "4d", 0, 0.5, 0.25], ["F", "16k", 0.1623, 0.3146, 0.625]], "relaxed_in": "r²SCAN", "starting_structure": "a calculated one, made by putting other elements into a structure from the Materials Project or the Crystallography Open Database and relaxing it with the learned potential PET-OMat"}, "ground_state": {"method": "r²SCAN", "program": "dft", "energy_above_hull_meV_per_atom": 1, "band_gap_eV": 1.52, "band_gap_with_spin_orbit_eV": 1.31, "magnetic_order": "antiferromagnetic"}, "notes_on_the_results": {"notes": ["The gap with spin–orbit coupling is HSE06's, less the 0.22 eV that the coupling takes from the gap in r²SCAN on this structure."]}, "run_times": {"this_property": ["HSE06 single point with band energies (24 atoms, 32 k-points, bands at 3 k-points, spin-polarised): 2.4 min on 16 vCPUs (AMD EPYC)."]}}